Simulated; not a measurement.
{"formula": "LuNbO4", "space_group": "P2/c", "property": "point defect", "of": {"defect": "interstitial Nb"}, "method": {"name": "DD-RSH-CAM supercell at one k-point, with the atoms held where r²SCAN left them after a search in PBEsol, and corrected for its size", "program": "VASP 6.6.1, with our DFT code for the band gap and the permittivities, and pydefect 0.10.1 for the correction"}, "notes": ["Charges from +5 to −1 were calculated, in a supercell of 96 atoms whose images lie 10.7 Å apart. There, at one mean-value k-point, away from Γ, VASP relaxed 19 defect structures with PBEsol, and then, with r²SCAN, the best at each charge that the defect held. A relaxation stops, often at its first step in the second functional, once it is predicted to gain under 4 meV more in the first or 8 meV in the second, and that gain is counted. One that runs out of steps may have up to 50 meV left. The size correction (after Kumagai and Oba) uses a static permittivity of 15 to 23 by axis.", "Each charge's spin was chosen at a k-point that splits degenerate levels, and in PBEsol unless another came close there, so a higher one may be the true one. Only its likeliest places were calculated, so a lower one may have been missed. Only the nearest neighbours are listed, so longer bonds may be left out.", "The remaining notes are on the crystal's structure and ground state.", "In a wide-gap oxide of Ti, V, Nb, Ta, Mo or W, the gap in r²SCAN is typically 0 to 15% below the measured edge of absorption, by our tests."], "caution": "Some of these results are doubtful; see the notes after them.", "values": {"host_band_gap_eV": 6.02, "stable_charges": [5, 4, 3, 2, 1, 0, -1], "transition_levels": [{"charges": "+5/+4", "above_valence_band_eV": 2.09, "below_conduction_band_eV": 3.92}, {"charges": "+4/+3", "above_valence_band_eV": 3.12, "below_conduction_band_eV": 2.89}, {"charges": "+3/+2", "above_valence_band_eV": 3.8, "below_conduction_band_eV": 2.22}, {"charges": "+2/+1", "above_valence_band_eV": 3.84, "below_conduction_band_eV": 2.18}, {"charges": "+1/0", "above_valence_band_eV": 4.29, "below_conduction_band_eV": 1.72}, {"charges": "0/-1", "above_valence_band_eV": 4.93, "below_conduction_band_eV": 1.08}]}, "structure": {"cell": {"a": 5.051, "b": 5.358, "c": 5.246, "beta": 95.29}, "sites": [["Lu", "2e", 0, 0.2409, 0.25], ["Nb", "2f", 0.5, 0.7088, 0.25], ["O", "4g", 0.2503, 0.0744, 0.5891], ["O", "4g", 0.2605, 0.4403, 0.9799]], "relaxed_in": "r²SCAN", "starting_structure": "a calculated one from the Materials Project"}, "ground_state": {"method": "r²SCAN", "program": "our DFT code", "energy_above_hull_meV_per_atom": 0, "magnetic_order": "none"}, "notes_on_the_results": {"notes": ["VASP then ran DD-RSH-CAM on seven of the defect's structures and on the perfect cell, with the atoms held. Those are the states that were stable in r²SCAN or might become so, with any other spin that lay lowest in PBEsol but that neither of the two could hold, and the hybrid hasn't tested any other charge. The valence-band top is the perfect cell's highest level, moved by r²SCAN's step from its k-point to the true top, and the gap of 6.0 eV is DD-RSH-CAM's by our DFT code. DD-RSH-CAM's share of exact exchange falls from 100% at short range to 21% at long range, which is the inverse of the crystal's electronic permittivity, and is half way between at 0.3 Å. Where a band edge is made of d levels whose shell isn't full, DD-RSH-CAM's gap can be far too wide: by 1 to 3 eV in the monoxides from MnO to NiO (Liu et al., 2020, J. Phys.: Condens. Matter 32, 015502). In our tests it is 0.7 eV too wide in TiO₂, whose shell is empty, and in LiCoO₂, whose cobalt has no moment, it is 6.5 eV where HSE06 gives 4.2.", "As the Fermi level rises through the gap, the defect's charge goes from +5 to +4, then +3, then +2, then +1, then 0, then −1. (+5/+4) lies 2.09 eV above the valence-band top and 3.92 eV below the conduction-band bottom. (+4/+3) lies 3.12 eV above the valence-band top and 2.89 eV below the conduction-band bottom. (+3/+2) lies 3.80 eV above the valence-band top and 2.22 eV below the conduction-band bottom. (+2/+1) lies 3.84 eV above the valence-band top and 2.18 eV below the conduction-band bottom. (+1/0) lies 4.29 eV above the valence-band top and 1.72 eV below the conduction-band bottom. (0/−1) lies 4.93 eV above the valence-band top and 1.08 eV below the conduction-band bottom.", "Counting from the valence-band top, the study from r²SCAN's energies, in HSE06's gap of 5.0 eV, has (+5/+4) at 1.69 eV; (+4/+3) at 2.37 eV; (+3/+2) at 2.98 eV; (+2/+1) at 3.04 eV; (+1/0) at 3.88 eV; (0/−1) at 4.21 eV. That puts (+5/+4) 3.28 eV, (+4/+3) 2.60 eV, (+3/+2) 1.99 eV, (+2/+1) 1.93 eV, (+1/0) 1.09 eV and (0/−1) 0.76 eV below HSE06's conduction-band bottom.", "At a charge of +3, it has 8 O at 2.14 to 2.24 Å. At a charge of +2, with one unpaired electron and 77% of the atoms' spin on two Nb, it has 8 O at 2.15 to 2.33 Å. At a charge of +4, with one unpaired electron and 80% of the atoms' spin on one Nb, it has 8 O at 2.13 to 2.18 Å. At a charge of +1, it has 8 O at 2.21 to 2.35 Å. At a charge of +5, it has 8 O at 2.07 to 2.15 Å.", "At a charge of −1, DD-RSH-CAM leaves a force of 0.7 eV/Å, net of any in the perfect cell, on an atom, so that state might gain up to some tenths of an eV by relaxing.", "Where Nb has a partly filled d or f shell, its levels are less sure, since its structures and spins come from semilocal functionals, and a hybrid too can misplace such a shell. At a charge of +5 the correction for the cell's size is 3.2 eV. It takes the charge as a point, and hasn't been tested here at so high a charge, so what rests on that state is less sure than usual.", "The charge +2 is stable by only 0.02 eV, which is within this method's error, so it may not be stable at all.", "Another form of this crystal is 5 meV per atom lower, so this one may be unstable to a distortion that this supercell can't hold."], "on_the_method": {"known_error": "This sort of defect wasn't checked systematically, but donors' levels deeper than 0.1 eV were 0.4 eV from measured ones on average, and anion vacancies' 0.2 eV."}}, "run_times": {"this_property": ["Our DFT code, r²SCAN DFPT permittivity and Born charges with their ground state (12 atoms, 72 k-points, further k-points of its own for the field's response): 12 s on 16 vCPUs (AMD EPYC).", "Our DFT code, RPA@r²SCAN dielectric matrix at one q-point with its ground state (12 atoms, 4 k-points, 1,269 empty bands, 150 eV screening cutoff): 16 s on 16 vCPUs (AMD EPYC).", "Our DFT code, DD-RSH-CAM single point (12 atoms, 40 k-points): 34 s on 16 vCPUs (Intel Xeon).", "Our DFT code, DD-RSH-CAM's screened stand-in single point with band energies (12 atoms, 40 k-points, bands at 3 k-points): 67 s on 16 vCPUs (AMD EPYC).", "Our DFT code, r²SCAN single point (12 atoms, 72 k-points): 8 s on 4 vCPUs (Intel Xeon).", "Our DFT code, HSE06 single point with band energies (12 atoms, 40 k-points, bands at 3 k-points): 52 s on 16 vCPUs (AMD EPYC).", "Our DFT code, r²SCAN single point with band energies (12 atoms, 160 k-points, bands at 4 k-points): 13 s on 4 vCPUs (Intel Xeon).", "Our DFT code, r²SCAN DFPT Γ-point phonons, permittivity and Born charges with their ground state (12 atoms, 72 k-points, further k-points of its own for the field's response): 25 s on 16 vCPUs (AMD EPYC).", "pydefect, finite-size charge corrections, 29 runs: 2 to 3 s each on 4 vCPUs, summing to 66 s.", "Its runs, timed or not, include those on the perfect crystal, and the semilocal search for the defect's structures."]}}